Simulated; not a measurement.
{"molecule": "Ta(NEtMe)", "what": "The cross section and rate for the ionisation of (ethylmethylamido)tantalum by electrons, with its polarisability, in the gas", "formula": "C3H8NTa", "ligands": {"NEtMe": "ethylmethylamido"}, "about": "Each species is calculated as one molecule in vacuum, in its lowest form found. Molecules are chosen to fill series, and some have never been made.", "series": ["The ions of M(NEtMe), in the gas", "The ions of TaX, in the gas", "The ions of TaClₙ(NEtMe), in the gas", "The ions of Ta(NEtMe)ₙ, in the gas"], "method": {"structure": "The lowest form found of the neutral, a triplet, from starts that the learned potential OrbMol-v2 proposed. It was relaxed in ωB97X-D3(BJ), in PySCF.", "cross_section": "The binary-encounter-Bethe (BEB) model of Kim and Rudd (Phys. Rev. A 50, 3954), a formula with no fitted constant, on the binding and kinetic energies of Hartree–Fock orbitals from PySCF 2.15.1. Those are in def2-TZVP. The level with the largest share (94%) of the orbital that ωB97X-D3(BJ)'s ion lacks is moved to ωB97M-V's vertical ionisation energy, as is any that lies above that, and the others keep Hartree–Fock's energies, which are often too deep. The rates depend strongly on those levels, so they're rougher than the peak. It's the total over all the ions that a collision gives, but leaves out excitation followed by autoionisation. Orbitals of like energies are listed together. Atoms beyond Ne have that basis uncontracted, and SBKJC core potentials, after Huo and Kim (Chem. Phys. Lett. 319, 576). Ionisation from those cores is left out.", "on_G₀W₀'s_levels": "The same sum, on ωB97X-D3(BJ)'s orbitals in that basis, with their binding energies from PySCF's G₀W₀ (density-fitted, by analytic continuation), and with no level moved. Each estimates a band of the photoelectron spectrum, without spin–orbit coupling, though beyond about 20 eV a real band often breaks up into satellites. Levels that DFT puts deeper than 40 eV only keep DFT's energies, and are marked so. A level's make-up is Löwdin's, in the free atoms' orbitals. Each spin has levels of its own, which only roughly stand for the ion's multiplets.", "dipole_and_polarisability": "ωB97M-V without its VV10 term, in PySCF, with all electrons in x2c-TZVPPall and diffuse functions. The polarisability is the electronic part alone, from the dipole in small static fields."}, "checks_against_measurements": ["On 1 measured peak cross section of a transition metal's compound, BEB on Hartree–Fock's levels is off by 0.30 Å² (2.0%), but that is too few to judge. BEB on G₀W₀'s levels is off by 9.7%.", "The rates, and the cross sections away from the peak, aren't checked.", "On 23 measured first photoelectron bands of transition metals' compounds (mostly closed shells), G₀W₀ is off by a mean of 0.25 eV (2.6%) and at most 0.7 eV, which passes the limit of 5% that was set beforehand. Their deeper levels aren't checked.", "On 16 measured polarisabilities (of hydrides, halides, three metallocenes and OsO4), ωB97M-V is off by a mean of 0.31 Å³ (3.6%), which passes the limit of 6% that was set beforehand, as do its trends. It had no case like this one, so this counts as unchecked."], "doubts": ["Some of these results are doubtful; see the notes after them."], "vertical_ionisation_energy_eV": {"ωB97M-V": 6.68, "PBE0-D3(BJ)": 6.37, "r²SCAN-D4": 6.39, "B2GP-PLYP-D3(BJ)": 6.5, "CCSD(T)": 6.64}, "Hartree–Fock_orbitals_[binding_eV,kinetic_eV,electrons]": [[6.1, 14.8, 1, "moved to the ionisation energy"], [7.3, 15.5, 1], [8.1, 39.7, 1], [8.5, 39.3, 1], [9.7, 39.4, 1], [9.9, 40.6, 1], [12.5, 39.6, 2], [13.4, 32.9, 2], [14.1, 31.2, 2], [14.9, 28.2, 2], [15.3, 32.1, 2], [16.2, 30.3, 2], [17.2, 29.0, 2], [17.7, 27.4, 2], [21.6, 38.0, 2], [24.6, 37.5, 2], [27.4, 37.4, 2], [32.2, 46.7, 2], [46.0, 47.7, 1], [47.4, 46.4, 2], [49.4, 46.1, 2], [50.2, 45.5, 1], [86.2, 36.1, 1], [88.0, 35.5, 1], [305.9, 436.0, 6], [422.8, 601.9, 2]], "BEB_cross_section_Å²": {"8 eV": 0.508, "10 eV": 1.78, "12 eV": 3.13, "15 eV": 5.03, "20 eV": 8.45, "30 eV": 12.9, "50 eV": 16.1, "70 eV": 16.6, "100 eV": 15.8, "200 eV": 12.2, "500 eV": 7.09, "1000 eV": 4.27}, "its_peak": {"eV": 66, "Å²": 16.6}, "BEB_rate_coefficient_for_Maxwellian_electrons_m³_per_s": {"kT = 2 eV": {"value": 1.9e-15, "with_the_methods'_highest_and_lowest_ionisation_energies": [1.9e-15, 2.1e-15]}, "kT = 3 eV": {"value": 9e-15, "with_the_methods'_highest_and_lowest_ionisation_energies": [9e-15, 9.7e-15]}, "kT = 5 eV": {"value": 3.8e-14, "with_the_methods'_highest_and_lowest_ionisation_energies": [3.8e-14, 4e-14]}, "kT = 10 eV": {"value": 1.5e-13, "with_the_methods'_highest_and_lowest_ionisation_energies": [1.5e-13, 1.5e-13]}}, "on_G₀W₀'s_levels": {"G₀W₀_levels_[binding_eV,kinetic_eV,electrons,make-up]": [[6.3, 14.6, 1, "81% Ta 6s"], [6.4, 39.7, 1, "93% Ta 5d"], [6.8, 38.2, 1, "98% Ta 5d"], [7.2, 16.1, 1, "81% Ta 6s"], [9.1, 41.0, 2, "60% N 2p"], [11.6, 40.7, 1, "31% N 2p, 30% C 2p"], [11.7, 40.1, 1, "31% C 2p, 29% N 2p"], [12.7, 33.5, 2, "48% C 2p, 37% H 1s"], [13.3, 31.9, 2, "60% C 2p, 31% H 1s"], [14.1, 29.1, 2, "62% C 2p, 34% H 1s"], [14.3, 32.3, 2, "54% C 2p, 25% H 1s"], [15.0, 31.2, 2, "54% C 2p, 21% H 1s"], [15.9, 30.1, 2, "52% C 2p, 21% N 2p"], [16.3, 27.6, 2, "52% C 2p, 22% H 1s"], [19.4, 38.9, 2, "32% H 1s, 26% C 2p"], [21.9, 38.6, 2, "37% C 2s, 30% H 1s"], [24.0, 38.5, 2, "53% C 2s, 26% H 1s"], [27.5, 47.4, 2, "40% N 2s, 29% C 2s"], [43.3, 46.8, 3, "99% Ta 5p", "DFT's"], [44.7, 46.2, 3, "99% Ta 5p", "DFT's"], [78.4, 36.5, 2, "99% Ta 5s", "DFT's"], [280.1, 435.5, 6, "99% C 1s", "DFT's"], [392.1, 601.4, 2, "100% N 1s", "DFT's"]], "BEB_cross_section_Å²": {"8 eV": 1.15, "10 eV": 2.86, "12 eV": 4.44, "15 eV": 6.8, "20 eV": 10.8, "30 eV": 15.7, "50 eV": 18.9, "70 eV": 19.2, "100 eV": 18.1, "200 eV": 13.8, "500 eV": 7.94, "1000 eV": 4.77}, "its_peak": {"eV": 62, "Å²": 19.2}, "BEB_rate_coefficient_for_Maxwellian_electrons_m³_per_s": {"kT = 2 eV": 3.1e-15, "kT = 3 eV": 1.3e-14, "kT = 5 eV": 5.1e-14, "kT = 10 eV": 1.8e-13}, "agreement": "Its first level, at 6.31 eV, is 3% below ωB97M-V's vertical ionisation energy without its spin–orbit shift. Its peak is 16% above that on Hartree–Fock's levels, and its rate at kT = 3 eV is 47% above theirs."}, "in_ωB97M-V": {"dipole_moment_D": 1.52, "mean_polarisability_Å³": 19.2}, "atoms_in_ωB97X-D3(BJ)_Å": "Ta 0.000 0.000 0.000; C 0.254 -3.817 1.174; C -0.167 -2.967 -0.023; N 0.674 -1.793 -0.243; C 2.035 -2.075 -0.671; H 1.258 -4.247 1.039; H 0.262 -3.210 2.093; H -0.449 -4.654 1.317; H -1.202 -2.611 0.129; H -0.183 -3.582 -0.943; H 2.044 -2.676 -1.598; H 2.610 -2.617 0.099; H 2.563 -1.129 -0.876", "notes_on_the_results": {"doubts": ["In the reference determinant of B2GP-PLYP-D3(BJ), Ta(NEtMe) is a mixture of spins (⟨S²⟩ is 2.19, against 2.00 for a pure triplet), which makes B2GP-PLYP-D3(BJ) less sure.", "The lowest state of Ta(NEtMe)⁺ at the neutral's structure differs from the neutral's by more than one electron's orbital, so a spectrum's first strong band may be another's."]}, "run_times": ["ωB97X-D3(BJ) relaxations of a neutral species, with its vibrations, and its single points in four functionals and with spin–orbit coupling, and its ions at that structure, its Hartree–Fock orbitals and its dipole in small fields, in PySCF (13 atoms): 1,863 s on 8 vCPUs (Intel Xeon).", "ωB97X-D3(BJ) single points of a neutral and its cation, with the neutral's Hartree–Fock orbitals and G0W0 levels, in PySCF (13 atoms): 85 s on 4 vCPUs (AMD EPYC)."]}